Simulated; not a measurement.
{"material": "ZrNi on SiGe(110)", "family": "metallic compounds on silicon and germanium", "design": {"semiconductor": "SiGe", "face": "(110)", "contact": "ZrNi"}, "name": "ZrNi on SiGe(110)", "semiconductor": "SiGe", "semiconductor_face": "(110)", "contact": "ZrNi", "contact_structure": "relaxed from COD 2310219", "contact_space_group": "Cmcm", "spin": "none, so any magnetic order is left out", "terminating_element": null, "segregated_element": null, "method": "Periodic cells of alternating semiconductor and contact, each with two interfaces and its own orientation of the contact, which takes the strain. The learned potential PET-MAD chose each cell's endings and arrangement. Our DFT code then relaxed all but the semiconductor's middle in r²SCAN (PAW, 480 eV). A barrier joins r²SCAN's Fermi level to the bulk's HSE06 band edges through the electrostatic potential in that middle, with spin–orbit coupling in the valence edge. It and the interface energy are means of the cell's two interfaces. The interface energy is against the bulk semiconductor and the strained contact, whose strain energy is the learned potential's, at the chemical potentials given, which are in the middle of any range that is left free, and against the pure element for any added atoms. That with no reservoir has each cell at the potentials that favour it least, of those that the two crystals allow. A relaxation has settled once its forces are under 0.12 eV/Å and the next step promises under 0.03 eV, or once they are under 0.35 eV/Å and two steps have gained under 0.03 eV.", "check_against_measurements": {"summary": "This method failed its comparison with measurements on such contacts. Against published barriers of 12 compound contacts on Si and Ge, half of them sputtered nitrides and most with one reading, it was 0.30 eV off (root mean square). The difference between two contacts was 0.36 eV off, which is worse than the 0.26 eV of predicting none, and had the right sign in only 7 of 18 pairs that differ by 0.2 eV or more. Three of the nitrides, including the worst miss, had an amorphous layer at the interface, which the calculation lacks, but it fails without them too. SiGe and interface energies are unchecked. So these values are this method's, and aren't known to be a real contact's.", "properties": {}}, "notes": ["every interface is clean and at 0 K; the search lets the outer 3 to 4 Å of each crystal mix, which for a reactive metal can take up most or all of the contact, as that may be only 11 Å thick", "the search is short and can miss the lowest arrangement, and the barriers have no image lowering or band bending", "the k-mesh is shifted to leave out the zone's centre, so states at a band's very edge aren't sampled; a negative barrier means that the Fermi level lies in the band, and its size is rough", "VASP supplied the band edges' small steps from the k-mesh to the true extrema, and the spin–orbit shift", "SiGe is an ordered crystal, which stands for the alloy with equal parts"], "caution": "Some of these results are doubtful; see the notes after them.", "electron_barrier_eV": 0.51, "hole_barrier_eV": 0.52, "hse06_band_gap_eV": 1.03, "interface_energy_J_per_m2": -0.07, "interface_energy_with_no_reservoir_J_per_m2": 0.15, "values_are": "means over the cells", "cells_without_a_result": 0, "barrier_standard_error_eV": 0.07, "barrier_standard_error_is": "from the 0.14 eV by which such a contact's cells usually scatter", "chemical_potentials_against_the_elements_eV": {"Si": 0.01, "Ge": 0.01, "Zr": -0.46, "Ni": -0.46}, "cells": [{"contact_face": "(110)", "contact_strains_percent": [5.1, -2.9], "area_angstrom2": 43.5, "formula": "Ge26Ni15Si26Zr21", "electron_barrier_eV": 0.37, "hole_barrier_eV": 0.66, "interface_energy_J_per_m2": -0.21, "rough_electron_barriers_at_the_semiconductors_upper_and_lower_faces_from_the_field_in_its_middle_eV": [0.46, 0.28], "k_mesh": [4, 4, 1], "largest_force_eV_per_angstrom": 0.083, "relaxation_settled": true, "thickest_mixed_layer_angstrom": 2.6, "contact_atoms": 36, "contact_atoms_over_3.6_angstrom_from_the_semiconductors": 18, "structure_from_the_learned_potential": {"lattice_angstrom": [[3.921, 5.545, 0.0], [-3.921, 5.545, 0.0], [2.035, -2.037, 39.651]], "species": ["Zr", "Zr", "Ni", "Zr", "Zr", "Si", "Si", "Ni", "Ni", "Zr", "Zr", "Zr", "Ge", "Ge", "Ge", "Ge", "Si", "Si", "Si", "Si", "Ge", "Ge", "Si", "Si", "Ge", "Ge", "Si", "Si", "Ge", "Ge", "Si", "Si", "Ge", "Ge", "Si", "Si", "Ge", "Ge", "Si", "Si", "Ge", "Ge", "Si", "Si", "Ge", "Ge", "Si", "Si", "Ge", "Ge", "Ge", "Ge", "Si", "Si", "Si", "Si", "Ge", "Ge", "Zr", "Zr", "Ge", "Ge", "Si", "Si", "Zr", "Zr", "Zr", "Zr", "Ni", "Ni", "Ni", "Ni", "Zr", "Zr", "Zr", "Zr", "Ni", "Ni", "Ni", "Ni", "Zr", "Zr", "Zr", "Zr", "Ni", "Ni", "Ni", "Ni"], "cartesian_positions_angstrom": [[-0.234, 5.464, -15.838], [0.244, 11.002, -15.838], [1.966, 6.464, -16.082], [-1.951, 8.38, -14.794], [1.966, 8.445, -14.648], [1.964, 5.567, -13.902], [-1.955, 5.689, -13.686], [-0.013, 4.258, -13.506], [0.022, 9.801, -13.505], [-0.078, 1.357, -12.238], [0.088, 6.9, -12.237], [-1.958, 4.108, -11.451], [0.77, 3.88, -11.367], [-0.763, 9.422, -11.366], [-1.954, 7.002, -10.097], [1.968, 7.078, -9.974], [-0.004, 11.08, -9.742], [0.016, 5.535, -9.741], [-1.954, 8.252, -7.943], [1.967, 8.346, -7.922], [-0.023, 9.699, -7.784], [0.039, 4.153, -7.782], [-3.934, 5.562, -5.857], [0.018, 5.562, -5.856], [-1.957, 6.929, -5.912], [1.964, 6.964, -5.916], [-1.96, 8.317, -3.921], [-1.96, 2.772, -3.921], [0.0, 9.703, -3.921], [0.0, 4.158, -3.921], [0.0, 0.0, -1.96], [0.0, 5.545, -1.96], [-1.96, 6.931, -1.96], [1.96, 6.931, -1.96], [-1.96, 8.317, 0.0], [-1.96, 2.772, 0.0], [0.0, 9.703, 0.0], [0.0, 4.158, 0.0], [-3.921, 5.545, 1.96], [0.0, 5.545, 1.96], [-1.96, 6.931, 1.96], [1.96, 6.931, 1.96], [1.96, 2.772, 3.921], [-1.96, 2.772, 3.921], [0.0, 9.703, 3.921], [0.0, 4.158, 3.921], [-3.938, 5.541, 5.907], [0.012, 5.544, 5.867], [-1.957, 6.914, 5.884], [1.956, 6.946, 5.898], [-0.013, 4.094, 7.779], [0.0, 9.75, 7.925], [-1.934, 8.297, 7.869], [1.917, 8.289, 7.895], [0.076, 5.648, 9.584], [-3.891, 5.611, 9.937], [-1.933, 6.963, 9.905], [2.029, 7.147, 10.016], [1.988, 4.075, 10.794], [0.055, 6.982, 11.96], [0.137, 9.813, 12.618], [0.034, 4.278, 12.736], [2.057, 8.236, 13.318], [-1.909, 8.281, 13.403], [2.091, 5.581, 14.318], [-1.9, 5.577, 14.353], [0.022, 2.852, 15.309], [0.117, 8.373, 15.324], [0.08, 5.632, 16.155], [-3.843, 5.641, 16.145], [2.03, 4.056, 16.638], [-1.879, 4.082, 16.701], [-1.882, 6.785, 17.488], [2.036, 6.767, 17.496], [0.096, 4.001, 18.407], [0.059, 9.573, 18.362], [0.078, 1.305, 19.227], [0.077, 6.763, 19.212], [-1.859, 5.151, 19.696], [2.013, 5.165, 19.736], [1.941, 7.924, 20.633], [-1.78, 7.924, 20.639], [0.068, 5.178, 21.544], [0.094, 10.842, 21.33], [0.079, 2.324, 22.204], [0.08, 7.738, 22.492], [-1.949, 6.238, 22.977], [2.107, 6.23, 22.961]]}, "structure_relaxed_in_r2scan": {"lattice_angstrom": [[3.921, 5.545, 0.0], [-3.921, 5.545, 0.0], [2.027, -2.076, 39.589]], "species": ["Zr", "Zr", "Ni", "Zr", "Zr", "Si", "Si", "Ni", "Ni", "Zr", "Zr", "Zr", "Ge", "Ge", "Ge", "Ge", "Si", "Si", "Si", "Si", "Ge", "Ge", "Si", "Si", "Ge", "Ge", "Si", "Si", "Ge", "Ge", "Si", "Si", "Ge", "Ge", "Si", "Si", "Ge", "Ge", "Si", "Si", "Ge", "Ge", "Si", "Si", "Ge", "Ge", "Si", "Si", "Ge", "Ge", "Ge", "Ge", "Si", "Si", "Si", "Si", "Ge", "Ge", "Zr", "Zr", "Ge", "Ge", "Si", "Si", "Zr", "Zr", "Zr", "Zr", "Ni", "Ni", "Ni", "Ni", "Zr", "Zr", "Zr", "Zr", "Ni", "Ni", "Ni", "Ni", "Zr", "Zr", "Zr", "Zr", "Ni", "Ni", "Ni", "Ni"], "cartesian_positions_angstrom": [[-0.232, 5.502, -15.823], [0.243, 11.044, -15.825], [1.966, 6.517, -15.976], [-1.949, 8.379, -14.793], [1.956, 8.517, -14.644], [1.963, 5.564, -13.841], [-1.954, 5.702, -13.667], [-0.008, 4.276, -13.48], [0.017, 9.83, -13.474], [-0.084, 1.369, -12.217], [0.091, 6.915, -12.217], [-1.956, 4.163, -11.38], [0.771, 3.893, -11.348], [-0.761, 9.441, -11.344], [-1.958, 6.952, -10.064], [1.964, 7.124, -9.983], [-0.045, 11.083, -9.713], [0.052, 5.537, -9.718], [-1.959, 8.226, -7.932], [1.962, 8.353, -7.903], [-0.038, 9.693, -7.782], [0.042, 4.15, -7.784], [-3.937, 5.55, -5.85], [0.019, 5.55, -5.851], [-1.959, 6.914, -5.902], [1.961, 6.958, -5.907], [-1.96, 8.317, -3.921], [-1.96, 2.772, -3.921], [0.0, 9.703, -3.921], [0.0, 4.158, -3.921], [0.0, 0.0, -1.96], [0.0, 5.545, -1.96], [-1.96, 6.931, -1.96], [1.96, 6.931, -1.96], [-1.96, 8.317, 0.0], [-1.96, 2.772, 0.0], [0.0, 9.703, 0.0], [0.0, 4.158, 0.0], [-3.921, 5.545, 1.96], [0.0, 5.545, 1.96], [-1.96, 6.931, 1.96], [1.96, 6.931, 1.96], [1.96, 2.772, 3.921], [-1.96, 2.772, 3.921], [0.0, 9.703, 3.921], [0.0, 4.158, 3.921], [-3.933, 5.534, 5.89], [0.023, 5.542, 5.867], [-1.954, 6.909, 5.874], [1.966, 6.943, 5.886], [0.01, 4.089, 7.784], [0.014, 9.743, 7.892], [-1.918, 8.276, 7.849], [1.938, 8.289, 7.874], [0.082, 5.661, 9.571], [-3.887, 5.632, 9.88], [-1.911, 6.961, 9.883], [2.012, 7.164, 9.979], [2.014, 4.113, 10.749], [0.048, 7.017, 11.955], [0.114, 9.865, 12.687], [0.022, 4.335, 12.734], [2.056, 8.293, 13.314], [-1.901, 8.391, 13.363], [2.072, 5.635, 14.32], [-1.866, 5.665, 14.386], [0.045, 2.918, 15.337], [0.091, 8.443, 15.345], [0.076, 5.651, 16.199], [-3.859, 5.634, 16.195], [2.026, 4.065, 16.696], [-1.878, 4.1, 16.716], [-1.886, 6.79, 17.502], [2.032, 6.766, 17.494], [0.078, 3.983, 18.432], [0.072, 9.569, 18.365], [0.077, 1.271, 19.236], [0.075, 6.739, 19.212], [-1.86, 5.138, 19.703], [2.009, 5.141, 19.721], [1.938, 7.895, 20.634], [-1.786, 7.9, 20.64], [0.066, 5.164, 21.537], [0.087, 10.783, 21.328], [0.073, 2.298, 22.179], [0.075, 7.737, 22.486], [-1.951, 6.234, 22.96], [2.1, 6.226, 22.939]]}}, {"contact_face": "(021)", "contact_strains_percent": [6.7, -3.2], "area_angstrom2": 43.5, "formula": "Ge25Ni20Si26Zr18", "electron_barrier_eV": 0.51, "hole_barrier_eV": 0.53, "interface_energy_J_per_m2": -0.01, "rough_electron_barriers_at_the_semiconductors_upper_and_lower_faces_from_the_field_in_its_middle_eV": [0.39, 0.63], "k_mesh": [4, 4, 1], "largest_force_eV_per_angstrom": 0.041, "relaxation_settled": true, "thickest_mixed_layer_angstrom": 1.9, "contact_atoms": 38, "contact_atoms_over_3.6_angstrom_from_the_semiconductors": 20, "structure_from_the_learned_potential": {"lattice_angstrom": [[3.921, 5.545, 0.0], [-3.921, 5.545, 0.0], [0.451, -1.159, 38.263]], "species": ["Ni", "Ni", "Zr", "Zr", "Zr", "Zr", "Ni", "Ni", "Ni", "Ge", "Si", "Ni", "Si", "Si", "Zr", "Ge", "Si", "Ge", "Ge", "Ge", "Si", "Si", "Si", "Si", "Ge", "Ge", "Si", "Si", "Ge", "Ge", "Si", "Si", "Ge", "Ge", "Si", "Si", "Ge", "Ge", "Si", "Si", "Ge", "Ge", "Si", "Si", "Ge", "Ge", "Si", "Si", "Ge", "Ge", "Ge", "Si", "Ge", "Si", "Ge", "Ge", "Si", "Si", "Zr", "Ge", "Si", "Si", "Ge", "Ni", "Ni", "Ni", "Ni", "Zr", "Zr", "Zr", "Zr", "Ni", "Ni", "Ni", "Ni", "Zr", "Zr", "Zr", "Zr", "Ni", "Ni", "Ni", "Ni", "Zr", "Zr", "Zr", "Zr", "Ni", "Ni"], "cartesian_positions_angstrom": [[1.354, 6.774, -15.484], [-0.471, 4.2, -15.439], [1.191, 9.335, -14.278], [1.867, 4.254, -14.336], [-0.92, 6.598, -14.192], [-0.267, 1.672, -14.164], [1.381, 6.568, -12.839], [-0.208, 4.29, -12.669], [-0.226, 8.49, -12.192], [3.262, 5.242, -12.25], [1.436, 2.428, -12.204], [-2.366, 5.288, -11.774], [-1.753, 2.95, -11.743], [-0.299, 6.29, -11.356], [1.358, 4.43, -10.359], [-2.069, 7.101, -9.887], [-3.888, 5.483, -9.861], [1.999, 7.082, -9.791], [-0.002, 4.267, -7.951], [0.025, 9.672, -7.843], [1.939, 2.791, -7.79], [-1.904, 2.807, -7.789], [-3.935, 5.548, -5.891], [0.026, 5.518, -5.91], [-1.942, 6.889, -5.868], [1.955, 6.936, -5.869], [-1.96, 8.317, -3.921], [-1.96, 2.772, -3.921], [0.0, 9.703, -3.921], [0.0, 4.158, -3.921], [0.0, 0.0, -1.96], [0.0, 5.545, -1.96], [-1.96, 6.931, -1.96], [1.96, 6.931, -1.96], [-1.96, 8.317, 0.0], [-1.96, 2.772, 0.0], [0.0, 9.703, 0.0], [0.0, 4.158, 0.0], [-3.921, 5.545, 1.96], [0.0, 5.545, 1.96], [-1.96, 6.931, 1.96], [1.96, 6.931, 1.96], [1.96, 2.772, 3.921], [-1.96, 2.772, 3.921], [0.0, 9.703, 3.921], [0.0, 4.158, 3.921], [-3.949, 5.525, 5.888], [0.021, 5.568, 5.885], [-1.981, 6.898, 5.872], [1.973, 6.96, 5.894], [-0.057, 9.649, 7.833], [-1.938, 2.86, 7.828], [0.048, 4.21, 7.867], [-2.001, 8.267, 7.842], [-2.002, 6.702, 9.693], [2.05, 7.097, 9.819], [-0.125, 10.977, 9.812], [0.125, 5.641, 9.904], [0.324, 3.189, 10.929], [-0.475, 10.221, 12.114], [-1.875, 7.026, 12.152], [2.266, 7.86, 12.367], [0.1, 5.382, 12.611], [-2.122, 4.59, 12.78], [0.133, 7.87, 12.89], [1.793, 3.486, 13.267], [0.149, 1.177, 13.307], [1.754, 6.15, 14.646], [-0.398, 3.466, 14.716], [-1.521, 6.736, 14.886], [0.275, 9.604, 14.911], [1.923, 3.615, 15.969], [0.082, 0.995, 15.976], [1.909, 8.021, 16.552], [0.092, 5.348, 16.59], [-2.222, 4.973, 17.745], [-0.345, 7.773, 17.811], [2.361, 5.558, 17.879], [0.318, 2.803, 17.927], [1.919, 8.01, 19.156], [0.06, 5.328, 19.158], [0.028, 9.72, 19.642], [-2.042, 6.825, 19.63], [-0.455, 1.07, 20.886], [1.618, 3.798, 20.799], [0.239, 7.19, 21.108], [-1.62, 4.396, 21.04], [0.035, 9.724, 22.21], [-2.12, 6.79, 22.161]]}, "structure_relaxed_in_r2scan": {"lattice_angstrom": [[3.921, 5.545, 0.0], [-3.921, 5.545, 0.0], [0.416, -1.221, 38.124]], "species": ["Ni", "Ni", "Zr", "Zr", "Zr", "Zr", "Ni", "Ni", "Ni", "Ge", "Si", "Ni", "Si", "Si", "Zr", "Ge", "Si", "Ge", "Ge", "Ge", "Si", "Si", "Si", "Si", "Ge", "Ge", "Si", "Si", "Ge", "Ge", "Si", "Si", "Ge", "Ge", "Si", "Si", "Ge", "Ge", "Si", "Si", "Ge", "Ge", "Si", "Si", "Ge", "Ge", "Si", "Si", "Ge", "Ge", "Ge", "Si", "Ge", "Si", "Ge", "Ge", "Si", "Si", "Zr", "Ge", "Si", "Si", "Ge", "Ni", "Ni", "Ni", "Ni", "Zr", "Zr", "Zr", "Zr", "Ni", "Ni", "Ni", "Ni", "Zr", "Zr", "Zr", "Zr", "Ni", "Ni", "Ni", "Ni", "Zr", "Zr", "Zr", "Zr", "Ni", "Ni"], "cartesian_positions_angstrom": [[1.345, 6.664, -15.427], [-0.427, 4.162, -15.385], [1.208, 9.288, -14.242], [1.895, 4.16, -14.264], [-0.913, 6.517, -14.098], [-0.297, 1.647, -14.1], [1.406, 6.496, -12.811], [-0.196, 4.238, -12.593], [-0.242, 8.36, -12.177], [3.353, 5.15, -12.228], [1.4, 2.378, -12.135], [-2.306, 5.362, -11.724], [-1.803, 2.926, -11.742], [-0.212, 6.226, -11.216], [1.498, 4.354, -10.336], [-2.122, 7.09, -9.847], [-3.933, 5.536, -9.808], [1.959, 7.112, -9.759], [-0.012, 4.293, -7.971], [-0.025, 9.676, -7.822], [1.902, 2.786, -7.74], [-1.924, 2.835, -7.763], [-3.954, 5.552, -5.88], [0.025, 5.51, -5.908], [-1.949, 6.872, -5.848], [1.938, 6.946, -5.857], [-1.96, 8.317, -3.921], [-1.96, 2.772, -3.921], [0.0, 9.703, -3.921], [0.0, 4.158, -3.921], [0.0, 0.0, -1.96], [0.0, 5.545, -1.96], [-1.96, 6.931, -1.96], [1.96, 6.931, -1.96], [-1.96, 8.317, 0.0], [-1.96, 2.772, 0.0], [0.0, 9.703, 0.0], [0.0, 4.158, 0.0], [-3.921, 5.545, 1.96], [0.0, 5.545, 1.96], [-1.96, 6.931, 1.96], [1.96, 6.931, 1.96], [1.96, 2.772, 3.921], [-1.96, 2.772, 3.921], [0.0, 9.703, 3.921], [0.0, 4.158, 3.921], [-3.937, 5.537, 5.882], [0.028, 5.572, 5.866], [-1.968, 6.914, 5.878], [1.978, 6.967, 5.89], [-0.031, 9.688, 7.832], [-1.928, 2.862, 7.824], [0.052, 4.22, 7.831], [-1.972, 8.297, 7.832], [-1.939, 6.742, 9.698], [2.053, 7.122, 9.822], [-0.087, 11.015, 9.824], [0.173, 5.649, 9.855], [0.265, 3.222, 10.921], [-0.485, 10.243, 12.118], [-1.875, 7.076, 12.116], [2.258, 7.867, 12.358], [0.025, 5.391, 12.654], [-2.161, 4.603, 12.789], [0.136, 7.888, 12.87], [1.807, 3.486, 13.267], [0.155, 1.202, 13.299], [1.79, 6.117, 14.6], [-0.436, 3.489, 14.754], [-1.509, 6.736, 14.856], [0.255, 9.601, 14.916], [1.89, 3.58, 15.964], [0.1, 1.033, 15.948], [1.811, 7.93, 16.504], [0.114, 5.393, 16.579], [-2.225, 4.903, 17.662], [-0.428, 7.736, 17.82], [2.384, 5.536, 17.833], [0.268, 2.802, 17.912], [1.867, 7.897, 19.114], [0.092, 5.314, 19.125], [0.064, 9.702, 19.608], [-2.098, 6.702, 19.59], [-0.498, 0.959, 20.845], [1.65, 3.654, 20.735], [0.239, 7.102, 21.103], [-1.552, 4.304, 20.948], [0.091, 9.652, 22.182], [-2.144, 6.605, 22.114]]}}, {"contact_face": "(110)", "contact_strains_percent": [5.1, -2.9], "area_angstrom2": 65.2, "formula": "Ge39Ni26Si37Zr27", "electron_barrier_eV": 0.6, "hole_barrier_eV": 0.44, "interface_energy_J_per_m2": -0.06, "depth_of_the_deepest_atom_whose_bonding_differs_from_the_bulks_angstrom": 4.0, "k_mesh": [4, 4, 1], "largest_force_eV_per_angstrom": 0.051, "relaxation_settled": true, "thickest_mixed_layer_angstrom": 2.5, "contact_atoms": 53, "contact_atoms_over_3.6_angstrom_from_the_semiconductors": 26, "structure_from_the_learned_potential": {"lattice_angstrom": [[3.921, 5.545, 0.0], [-7.841, 5.545, 0.0], [0.908, -1.296, 37.444]], "species": ["Ni", "Ni", "Ni", "Ni", "Ni", "Ni", "Zr", "Zr", "Zr", "Zr", "Zr", "Zr", "Ni", "Si", "Si", "Ge", "Ni", "Si", "Ge", "Ni", "Ge", "Si", "Zr", "Si", "Si", "Ge", "Zr", "Ge", "Ge", "Ge", "Ge", "Si", "Ge", "Si", "Si", "Si", "Si", "Si", "Ge", "Ge", "Ge", "Si", "Si", "Si", "Ge", "Ge", "Ge", "Si", "Si", "Si", "Ge", "Ge", "Ge", "Si", "Si", "Si", "Ge", "Ge", "Ge", "Si", "Si", "Si", "Ge", "Ge", "Ge", "Si", "Si", "Si", "Ge", "Ge", "Ge", "Si", "Si", "Si", "Ge", "Ge", "Ge", "Si", "Si", "Ge", "Ge", "Ge", "Si", "Ge", "Si", "Ge", "Zr", "Ge", "Si", "Si", "Ni", "Ge", "Ge", "Ni", "Si", "Ge", "Ni", "Ni", "Ni", "Zr", "Zr", "Zr", "Zr", "Zr", "Zr", "Ni", "Ni", "Ni", "Ni", "Ni", "Ni", "Zr", "Zr", "Zr", "Zr", "Zr", "Zr", "Ni", "Ni", "Ni", "Ni", "Ni", "Ni", "Zr", "Zr", "Zr", "Zr", "Zr", "Zr"], "cartesian_positions_angstrom": [[-5.195, 4.192, -16.194], [1.288, 2.348, -16.174], [0.052, 6.057, -16.016], [-7.393, 5.51, -15.723], [-2.121, 7.335, -15.623], [-0.865, 3.674, -15.628], [1.788, 4.512, -14.804], [-4.774, 6.47, -14.781], [-3.438, 2.793, -14.706], [-2.702, 9.274, -13.907], [-1.435, 5.466, -13.789], [-0.193, 1.807, -13.784], [1.045, 6.38, -12.722], [3.125, 4.961, -12.45], [-6.017, 6.006, -12.445], [-3.308, 6.964, -12.36], [-4.139, 4.633, -12.221], [-0.828, 7.913, -12.306], [0.529, 4.032, -12.2], [-5.234, 8.27, -12.133], [-2.194, 3.182, -12.079], [-0.028, 1.025, -10.894], [-2.697, 9.549, -10.659], [-0.129, 6.02, -10.682], [-4.069, 5.316, -9.981], [-5.676, 7.178, -9.91], [2.02, 4.622, -9.942], [-2.071, 1.904, -9.91], [-2.191, 6.868, -9.827], [-3.884, 9.704, -7.913], [0.061, 4.296, -7.941], [-1.978, 8.233, -7.822], [-3.964, 4.13, -7.858], [1.956, 2.764, -7.741], [-1.906, 2.924, -7.786], [-3.936, 5.522, -5.897], [-7.852, 5.52, -5.924], [0.037, 5.543, -5.898], [-1.958, 6.879, -5.849], [-5.891, 6.883, -5.837], [1.981, 6.956, -5.902], [-1.96, 8.317, -3.921], [-5.881, 8.317, -3.921], [-1.96, 2.772, -3.921], [-3.921, 4.158, -3.921], [-3.921, 9.703, -3.921], [0.0, 4.158, -3.921], [-3.921, 5.545, -1.96], [0.0, 0.0, -1.96], [0.0, 5.545, -1.96], [-1.96, 6.931, -1.96], [-5.881, 6.931, -1.96], [1.96, 6.931, -1.96], [-1.96, 8.317, 0.0], [-5.881, 8.317, 0.0], [-1.96, 2.772, 0.0], [-3.921, 4.158, 0.0], [-3.921, 9.703, 0.0], [0.0, 4.158, 0.0], [-3.921, 5.545, 1.96], [-7.841, 5.545, 1.96], [0.0, 5.545, 1.96], [-1.96, 6.931, 1.96], [-5.881, 6.931, 1.96], [1.96, 6.931, 1.96], [-1.96, 8.317, 3.921], [1.96, 2.772, 3.921], [-1.96, 2.772, 3.921], [-3.921, 4.158, 3.921], [-3.921, 9.703, 3.921], [0.0, 4.158, 3.921], [-3.93, 5.506, 5.94], [-7.856, 5.564, 5.849], [0.016, 5.538, 5.898], [-1.966, 6.892, 5.851], [-5.886, 6.902, 5.844], [1.965, 6.961, 5.938], [-2.016, 8.346, 7.756], [1.998, 2.796, 7.731], [0.037, 4.158, 7.86], [-3.99, 9.829, 7.84], [-3.887, 4.115, 7.952], [-1.895, 2.724, 8.009], [-1.933, 6.917, 9.715], [0.092, 5.635, 9.782], [-5.682, 7.026, 9.728], [-2.541, 9.88, 10.112], [-1.855, 1.445, 10.119], [-3.794, 5.311, 10.13], [-4.927, 8.963, 10.991], [-3.576, 7.213, 11.475], [-2.735, 3.488, 11.675], [0.239, 4.418, 11.811], [2.782, 5.481, 11.872], [-1.388, 8.058, 11.922], [-6.725, 6.311, 12.07], [0.564, 6.772, 12.236], [-4.68, 4.813, 12.198], [1.886, 2.985, 12.905], [-1.997, 5.719, 13.376], [-0.829, 2.278, 13.383], [-3.322, 9.373, 13.421], [1.255, 5.081, 14.333], [-5.068, 6.524, 14.315], [-3.938, 3.052, 14.327], [-0.028, 0.249, 15.067], [-2.584, 7.634, 15.213], [-1.275, 4.02, 15.282], [-3.423, 5.272, 15.811], [-4.845, 8.922, 15.523], [-2.116, 1.632, 15.735], [-6.128, 4.369, 16.538], [0.502, 2.442, 16.421], [-0.864, 6.244, 16.548], [-2.795, 3.406, 17.45], [-4.108, 7.224, 17.413], [2.497, 5.232, 17.355], [-1.476, 8.064, 18.28], [-6.685, 6.245, 18.282], [-0.192, 4.324, 18.13], [-2.359, 5.66, 18.728], [-3.639, 9.402, 18.846], [-1.047, 1.948, 18.72], [-4.967, 4.757, 19.581], [1.513, 2.964, 19.592], [0.277, 6.505, 19.612], [-1.676, 3.823, 20.491], [-2.969, 7.484, 20.474], [3.519, 5.713, 20.506]]}, "structure_relaxed_in_r2scan": {"lattice_angstrom": [[3.921, 5.545, 0.0], [-7.841, 5.545, 0.0], [0.768, -1.325, 37.379]], "species": ["Ni", "Ni", "Ni", "Ni", "Ni", "Ni", "Zr", "Zr", "Zr", "Zr", "Zr", "Zr", "Ni", "Si", "Si", "Ge", "Ni", "Si", "Ge", "Ni", "Ge", "Si", "Zr", "Si", "Si", "Ge", "Zr", "Ge", "Ge", "Ge", "Ge", "Si", "Ge", "Si", "Si", "Si", "Si", "Si", "Ge", "Ge", "Ge", "Si", "Si", "Si", "Ge", "Ge", "Ge", "Si", "Si", "Si", "Ge", "Ge", "Ge", "Si", "Si", "Si", "Ge", "Ge", "Ge", "Si", "Si", "Si", "Ge", "Ge", "Ge", "Si", "Si", "Si", "Ge", "Ge", "Ge", "Si", "Si", "Si", "Ge", "Ge", "Ge", "Si", "Si", "Ge", "Ge", "Ge", "Si", "Ge", "Si", "Ge", "Zr", "Ge", "Si", "Si", "Ni", "Ge", "Ge", "Ni", "Si", "Ge", "Ni", "Ni", "Ni", "Zr", "Zr", "Zr", "Zr", "Zr", "Zr", "Ni", "Ni", "Ni", "Ni", "Ni", "Ni", "Zr", "Zr", "Zr", "Zr", "Zr", "Zr", "Ni", "Ni", "Ni", "Ni", "Ni", "Ni", "Zr", "Zr", "Zr", "Zr", "Zr", "Zr"], "cartesian_positions_angstrom": [[-5.112, 4.232, -16.162], [1.392, 2.385, -16.129], [0.153, 6.101, -15.955], [-7.297, 5.548, -15.677], [-2.033, 7.371, -15.596], [-0.747, 3.712, -15.588], [1.883, 4.544, -14.762], [-4.69, 6.467, -14.727], [-3.379, 2.846, -14.707], [-2.672, 9.248, -13.87], [-1.395, 5.496, -13.756], [-0.146, 1.805, -13.757], [1.093, 6.41, -12.756], [3.224, 4.962, -12.39], [-5.989, 5.987, -12.411], [-3.211, 7.021, -12.235], [-4.11, 4.67, -12.151], [-0.759, 7.945, -12.319], [0.576, 4.052, -12.2], [-5.196, 8.262, -12.123], [-2.155, 3.233, -12.072], [0.006, 1.032, -10.837], [-2.639, 9.52, -10.577], [-0.162, 6.071, -10.748], [-4.094, 5.334, -9.909], [-5.67, 7.217, -9.901], [1.981, 4.62, -9.945], [-2.07, 1.915, -9.96], [-2.208, 6.779, -9.74], [-3.941, 9.752, -7.916], [-0.015, 4.329, -7.926], [-2.064, 8.232, -7.776], [-4.034, 4.088, -7.837], [1.879, 2.83, -7.712], [-1.953, 2.898, -7.798], [-3.969, 5.51, -5.894], [-7.862, 5.53, -5.91], [0.013, 5.54, -5.883], [-1.989, 6.857, -5.832], [-5.903, 6.896, -5.849], [1.957, 6.949, -5.9], [-1.96, 8.317, -3.921], [-5.881, 8.317, -3.921], [-1.96, 2.772, -3.921], [-3.921, 4.158, -3.921], [-3.921, 9.703, -3.921], [0.0, 4.158, -3.921], [-3.921, 5.545, -1.96], [0.0, 0.0, -1.96], [0.0, 5.545, -1.96], [-1.96, 6.931, -1.96], [-5.881, 6.931, -1.96], [1.96, 6.931, -1.96], [-1.96, 8.317, 0.0], [-5.881, 8.317, 0.0], [-1.96, 2.772, 0.0], [-3.921, 4.158, 0.0], [-3.921, 9.703, 0.0], [0.0, 4.158, 0.0], [-3.921, 5.545, 1.96], [-7.841, 5.545, 1.96], [0.0, 5.545, 1.96], [-1.96, 6.931, 1.96], [-5.881, 6.931, 1.96], [1.96, 6.931, 1.96], [-1.96, 8.317, 3.921], [1.96, 2.772, 3.921], [-1.96, 2.772, 3.921], [-3.921, 4.158, 3.921], [-3.921, 9.703, 3.921], [0.0, 4.158, 3.921], [-3.918, 5.51, 5.934], [-7.842, 5.547, 5.854], [0.03, 5.532, 5.884], [-1.95, 6.887, 5.841], [-5.877, 6.893, 5.833], [1.976, 6.954, 5.938], [-1.992, 8.35, 7.729], [2.007, 2.773, 7.724], [0.041, 4.134, 7.822], [-3.986, 9.826, 7.862], [-3.856, 4.146, 7.965], [-1.887, 2.706, 8.008], [-1.84, 6.929, 9.704], [0.141, 5.58, 9.742], [-5.654, 7.031, 9.746], [-2.436, 9.842, 10.076], [-1.908, 1.519, 10.189], [-3.747, 5.297, 10.175], [-4.888, 8.99, 10.97], [-3.531, 7.225, 11.389], [-2.729, 3.531, 11.701], [0.218, 4.474, 11.828], [2.77, 5.483, 11.881], [-1.382, 8.073, 11.932], [-6.738, 6.325, 12.016], [0.572, 6.827, 12.344], [-4.741, 4.83, 12.244], [1.87, 3.01, 12.871], [-2.004, 5.752, 13.379], [-0.814, 2.282, 13.38], [-3.34, 9.383, 13.396], [1.257, 5.083, 14.348], [-5.086, 6.582, 14.294], [-3.949, 3.066, 14.343], [-0.068, 0.262, 15.052], [-2.607, 7.643, 15.201], [-1.294, 4.034, 15.269], [-3.454, 5.284, 15.784], [-4.863, 8.937, 15.514], [-2.139, 1.649, 15.718], [-6.163, 4.39, 16.512], [0.472, 2.459, 16.421], [-0.893, 6.251, 16.538], [-2.792, 3.423, 17.428], [-4.118, 7.23, 17.382], [2.481, 5.26, 17.338], [-1.486, 8.09, 18.257], [-6.69, 6.271, 18.268], [-0.207, 4.338, 18.121], [-2.374, 5.676, 18.717], [-3.646, 9.423, 18.813], [-1.064, 1.963, 18.72], [-4.993, 4.787, 19.569], [1.497, 2.991, 19.596], [0.253, 6.517, 19.599], [-1.69, 3.843, 20.474], [-2.984, 7.511, 20.45], [3.522, 5.733, 20.484]]}}, {"contact_face": "(001)", "contact_strains_percent": [5.3, 0.8], "area_angstrom2": 87.0, "formula": "Ge53Ni35Si52Zr38", "electron_barrier_eV": 0.57, "hole_barrier_eV": 0.46, "interface_energy_J_per_m2": -0.01, "rough_electron_barriers_at_the_semiconductors_upper_and_lower_faces_from_the_field_in_its_middle_eV": [0.67, 0.47], "depth_of_the_deepest_atom_whose_bonding_differs_from_the_bulks_angstrom": 5.7, "k_mesh": [6, 2, 1], "largest_force_eV_per_angstrom": 0.074, "relaxation_settled": true, "thickest_mixed_layer_angstrom": 2.9, "contact_atoms": 73, "contact_atoms_over_3.6_angstrom_from_the_semiconductors": 37, "structure_from_the_learned_potential": {"lattice_angstrom": [[0.0, 5.545, 0.0], [-15.682, 0.0, 0.0], [-8.104, -1.442, 38.572]], "species": ["Zr", "Zr", "Zr", "Zr", "Zr", "Ni", "Ni", "Ni", "Ni", "Ni", "Zr", "Si", "Ge", "Si", "Ni", "Si", "Zr", "Zr", "Zr", "Zr", "Ni", "Ni", "Ni", "Ni", "Si", "Ge", "Si", "Zr", "Si", "Si", "Ge", "Ge", "Ge", "Ge", "Si", "Si", "Ge", "Si", "Ge", "Ge", "Ge", "Si", "Si", "Si", "Ge", "Si", "Ge", "Si", "Ge", "Ge", "Si", "Si", "Si", "Si", "Ge", "Ge", "Ge", "Ge", "Si", "Si", "Si", "Si", "Ge", "Ge", "Ge", "Ge", "Si", "Si", "Si", "Si", "Ge", "Ge", "Ge", "Ge", "Si", "Si", "Si", "Si", "Ge", "Ge", "Ge", "Ge", "Si", "Si", "Si", "Si", "Ge", "Ge", "Ge", "Ge", "Si", "Si", "Si", "Si", "Ge", "Ge", "Ge", "Ge", "Si", "Si", "Si", "Si", "Ge", "Ge", "Ge", "Ge", "Ge", "Ge", "Ge", "Si", "Si", "Ge", "Si", "Ge", "Zr", "Zr", "Si", "Si", "Ge", "Ge", "Ge", "Ge", "Si", "Si", "Ge", "Si", "Si", "Ge", "Ni", "Ni", "Ni", "Ni", "Zr", "Ni", "Zr", "Zr", "Zr", "Zr", "Zr", "Ni", "Ni", "Zr", "Zr", "Ni", "Ni", "Zr", "Ni", "Zr", "Zr", "Zr", "Zr", "Zr", "Zr", "Ni", "Ni", "Ni", "Ni", "Ni", "Ni", "Ni", "Ni", "Ni", "Ni", "Zr", "Zr", "Zr", "Zr", "Zr", "Zr", "Zr", "Zr", "Zr", "Zr", "Ni", "Ni", "Ni", "Ni", "Ni"], "cartesian_positions_angstrom": [[-2.62, 4.27, -16.772], [-8.875, 2.054, -16.548], [-5.599, 3.379, -16.541], [-15.239, 5.525, -16.422], [-12.015, 0.914, -16.336], [-1.977, 1.625, -16.479], [-8.194, 4.859, -16.388], [-4.545, 0.784, -16.464], [-14.241, 2.641, -16.225], [-11.087, 3.698, -16.222], [-6.49, 0.622, -14.722], [-1.755, 0.217, -14.715], [-7.478, 3.412, -14.61], [-10.557, 2.212, -14.417], [-3.879, 4.922, -14.501], [-13.91, 1.258, -14.297], [-0.606, 2.865, -14.415], [-13.107, 4.016, -14.264], [-9.854, 4.943, -14.14], [-3.707, 2.236, -14.126], [-15.514, 5.435, -13.645], [-8.536, 1.822, -13.272], [-11.983, 1.004, -13.184], [-5.771, 3.932, -13.136], [-4.741, 0.276, -12.561], [-7.828, 5.112, -12.265], [-6.447, 2.025, -12.175], [-2.086, 5.544, -12.095], [-10.356, 2.382, -11.979], [-13.152, 2.494, -11.916], [-11.62, 4.524, -11.842], [-15.25, 3.978, -11.884], [-1.946, 2.779, -11.853], [-4.336, 3.565, -11.291], [-15.559, 5.472, -9.939], [-7.876, 5.573, -9.853], [-13.628, 1.378, -9.814], [-3.966, 5.521, -9.845], [-5.923, 1.41, -9.836], [-9.825, 1.416, -9.783], [-1.886, 1.368, -9.744], [-11.716, 5.518, -9.691], [-13.727, 2.751, -7.851], [-5.879, 2.808, -7.88], [-7.857, 4.162, -7.896], [-9.797, 2.767, -7.827], [-15.651, 4.17, -7.888], [-1.947, 2.803, -7.832], [-3.915, 4.193, -7.828], [-11.76, 4.113, -7.784], [-11.762, 0.001, -5.869], [-7.83, -0.008, -5.905], [-3.922, 0.017, -5.87], [0.001, -0.01, -5.899], [-13.726, 1.378, -5.882], [-9.787, 1.373, -5.876], [-5.885, 1.407, -5.908], [-1.951, 1.386, -5.881], [-9.802, 2.772, -3.921], [-5.881, 2.772, -3.921], [-1.96, 2.772, -3.921], [-13.722, 2.772, -3.921], [-11.762, 4.158, -3.921], [-7.841, 4.158, -3.921], [-3.921, 4.158, -3.921], [0.0, 4.158, -3.921], [-7.841, 0.0, -1.96], [-3.921, 0.0, -1.96], [0.0, 0.0, -1.96], [-11.762, 0.0, -1.96], [-9.802, 1.386, -1.96], [-5.881, 1.386, -1.96], [-1.96, 1.386, -1.96], [-13.722, 1.386, -1.96], [-5.881, 2.772, 0.0], [-1.96, 2.772, 0.0], [-13.722, 2.772, 0.0], [-9.802, 2.772, 0.0], [-7.841, 4.158, 0.0], [-3.921, 4.158, 0.0], [0.0, 4.158, 0.0], [-11.762, 4.158, 0.0], [-3.921, 0.0, 1.96], [0.0, 0.0, 1.96], [-11.762, 0.0, 1.96], [-7.841, 0.0, 1.96], [-5.881, 1.386, 1.96], [-1.96, 1.386, 1.96], [-13.722, 1.386, 1.96], [-9.802, 1.386, 1.96], [-1.96, 2.772, 3.921], [-13.722, 2.772, 3.921], [-9.802, 2.772, 3.921], [-5.881, 2.772, 3.921], [-3.921, 4.158, 3.921], [0.0, 4.158, 3.921], [-11.762, 4.158, 3.921], [-7.841, 4.158, 3.921], [0.076, 0.118, 5.77], [-11.836, 0.047, 5.851], [-7.888, 0.063, 5.804], [-3.933, -0.073, 5.941], [-1.991, 1.359, 5.871], [-13.676, 1.555, 6.077], [-9.846, 1.42, 5.926], [-5.866, 1.356, 5.884], [-15.91, 4.182, 7.553], [-7.871, 4.151, 7.652], [-11.738, 4.216, 7.813], [-5.976, 2.783, 7.816], [-2.089, 2.633, 7.973], [-4.022, 4.124, 7.986], [-9.837, 2.779, 7.991], [-14.867, 0.179, 9.418], [-12.462, 1.596, 8.944], [-2.033, -0.094, 9.476], [-14.616, 3.035, 9.201], [-7.811, 5.434, 9.628], [-10.167, 5.453, 9.986], [-6.416, 1.799, 9.968], [-1.013, 2.721, 10.302], [-3.953, 1.626, 10.386], [-12.807, 4.408, 10.076], [-4.173, 4.473, 10.93], [-10.272, 2.447, 10.554], [-13.766, 1.758, 11.403], [-1.339, 0.606, 11.874], [-7.439, 3.884, 11.384], [-12.122, 3.211, 11.928], [-5.822, 5.321, 12.268], [-3.44, 0.574, 12.43], [-9.655, 4.095, 12.081], [-8.348, 1.246, 12.214], [-15.638, 2.143, 12.496], [-14.733, 4.665, 12.19], [-2.253, 3.516, 12.619], [-11.604, 0.376, 12.282], [-5.323, 2.508, 12.589], [-13.796, 1.927, 14.245], [-6.73, 1.138, 14.28], [-9.797, 0.158, 14.16], [-7.623, 4.084, 14.21], [-1.315, 0.738, 14.542], [-12.93, 4.564, 14.181], [-16.072, 3.559, 14.417], [-10.696, 3.035, 14.242], [-3.585, 2.268, 14.499], [-4.489, 5.151, 14.566], [-8.47, 1.301, 16.168], [-5.407, 2.372, 16.315], [-11.569, 0.203, 16.167], [-14.677, 4.661, 16.215], [-2.172, 3.477, 16.407], [-9.27, 4.131, 16.201], [-6.325, 5.15, 16.327], [-12.43, 3.02, 16.2], [-15.527, 1.925, 16.304], [-3.078, 0.723, 16.449], [-9.743, 0.234, 18.136], [-6.748, 1.256, 18.276], [-13.044, 4.646, 18.139], [-0.346, 3.565, 18.27], [-3.689, 2.349, 18.31], [-10.67, 2.996, 18.128], [-7.566, 4.045, 18.285], [-13.837, 1.891, 18.183], [-1.28, 0.726, 18.32], [-4.498, 5.145, 18.308], [-8.42, 1.254, 20.251], [-5.338, 2.33, 20.359], [-11.573, 0.204, 19.938], [-14.692, 4.638, 20.3], [-2.214, 3.419, 20.185], [-9.326, 4.182, 20.12], [-6.197, 5.217, 20.291], [-12.5, 3.1, 20.046], [-15.552, 1.933, 20.197], [-3.156, 0.713, 20.252]]}, "structure_relaxed_in_r2scan": {"lattice_angstrom": [[0.0, 5.545, 0.0], [-15.682, 0.0, 0.0], [-8.092, -1.441, 38.526]], "species": ["Zr", "Zr", "Zr", "Zr", "Zr", "Ni", "Ni", "Ni", "Ni", "Ni", "Zr", "Si", "Ge", "Si", "Ni", "Si", "Zr", "Zr", "Zr", "Zr", "Ni", "Ni", "Ni", "Ni", "Si", "Ge", "Si", "Zr", "Si", "Si", "Ge", "Ge", "Ge", "Ge", "Si", "Si", "Ge", "Si", "Ge", "Ge", "Ge", "Si", "Si", "Si", "Ge", "Si", "Ge", "Si", "Ge", "Ge", "Si", "Si", "Si", "Si", "Ge", "Ge", "Ge", "Ge", "Si", "Si", "Si", "Si", "Ge", "Ge", "Ge", "Ge", "Si", "Si", "Si", "Si", "Ge", "Ge", "Ge", "Ge", "Si", "Si", "Si", "Si", "Ge", "Ge", "Ge", "Ge", "Si", "Si", "Si", "Si", "Ge", "Ge", "Ge", "Ge", "Si", "Si", "Si", "Si", "Ge", "Ge", "Ge", "Ge", "Si", "Si", "Si", "Si", "Ge", "Ge", "Ge", "Ge", "Ge", "Ge", "Ge", "Si", "Si", "Ge", "Si", "Ge", "Zr", "Zr", "Si", "Si", "Ge", "Ge", "Ge", "Ge", "Si", "Si", "Ge", "Si", "Si", "Ge", "Ni", "Ni", "Ni", "Ni", "Zr", "Ni", "Zr", "Zr", "Zr", "Zr", "Zr", "Ni", "Ni", "Zr", "Zr", "Ni", "Ni", "Zr", "Ni", "Zr", "Zr", "Zr", "Zr", "Zr", "Zr", "Ni", "Ni", "Ni", "Ni", "Ni", "Ni", "Ni", "Ni", "Ni", "Ni", "Zr", "Zr", "Zr", "Zr", "Zr", "Zr", "Zr", "Zr", "Zr", "Zr", "Ni", "Ni", "Ni", "Ni", "Ni"], "cartesian_positions_angstrom": [[-2.605, 4.309, -16.71], [-8.849, 2.031, -16.497], [-5.565, 3.339, -16.489], [-15.242, 5.495, -16.361], [-12.007, 0.884, -16.32], [-2.04, 1.692, -16.44], [-8.234, 4.828, -16.354], [-4.573, 0.764, -16.412], [-14.268, 2.671, -16.215], [-11.017, 3.764, -16.236], [-6.501, 0.571, -14.694], [-1.743, 0.264, -14.671], [-7.438, 3.361, -14.59], [-10.572, 2.228, -14.426], [-3.844, 4.938, -14.421], [-13.898, 1.242, -14.32], [-0.599, 2.897, -14.375], [-13.074, 4.013, -14.304], [-9.837, 4.905, -14.094], [-3.724, 2.294, -13.998], [-15.499, 5.472, -13.593], [-8.584, 1.849, -13.251], [-11.976, 1.022, -13.191], [-5.777, 3.993, -13.086], [-4.759, 0.31, -12.489], [-7.827, 5.158, -12.24], [-6.486, 2.062, -12.175], [-2.076, 5.471, -12.063], [-10.409, 2.401, -11.962], [-13.082, 2.485, -11.877], [-11.656, 4.556, -11.843], [-15.235, 3.946, -11.887], [-1.869, 2.705, -11.82], [-4.322, 3.465, -11.272], [-15.546, 5.436, -9.934], [-7.88, 5.583, -9.84], [-13.641, 1.382, -9.798], [-4.009, 5.505, -9.898], [-5.933, 1.44, -9.826], [-9.838, 1.427, -9.774], [-1.901, 1.332, -9.724], [-11.723, 5.522, -9.676], [-13.729, 2.747, -7.832], [-5.881, 2.814, -7.856], [-7.863, 4.162, -7.89], [-9.8, 2.768, -7.816], [-15.655, 4.162, -7.881], [-1.951, 2.792, -7.824], [-3.916, 4.194, -7.852], [-11.765, 4.11, -7.782], [-11.761, -0.002, -5.868], [-7.834, -0.006, -5.906], [-3.918, 0.012, -5.877], [-0.001, -0.012, -5.895], [-13.728, 1.372, -5.873], [-9.791, 1.374, -5.872], [-5.884, 1.4, -5.902], [-1.953, 1.384, -5.875], [-9.802, 2.772, -3.921], [-5.881, 2.772, -3.921], [-1.96, 2.772, -3.921], [-13.722, 2.772, -3.921], [-11.762, 4.158, -3.921], [-7.841, 4.158, -3.921], [-3.921, 4.158, -3.921], [0.0, 4.158, -3.921], [-7.841, 0.0, -1.96], [-3.921, 0.0, -1.96], [0.0, 0.0, -1.96], [-11.762, 0.0, -1.96], [-9.802, 1.386, -1.96], [-5.881, 1.386, -1.96], [-1.96, 1.386, -1.96], [-13.722, 1.386, -1.96], [-5.881, 2.772, 0.0], [-1.96, 2.772, 0.0], [-13.722, 2.772, 0.0], [-9.802, 2.772, 0.0], [-7.841, 4.158, 0.0], [-3.921, 4.158, 0.0], [0.0, 4.158, 0.0], [-11.762, 4.158, 0.0], [-3.921, 0.0, 1.96], [0.0, 0.0, 1.96], [-11.762, 0.0, 1.96], [-7.841, 0.0, 1.96], [-5.881, 1.386, 1.96], [-1.96, 1.386, 1.96], [-13.722, 1.386, 1.96], [-9.802, 1.386, 1.96], [-1.96, 2.772, 3.921], [-13.722, 2.772, 3.921], [-9.802, 2.772, 3.921], [-5.881, 2.772, 3.921], [-3.921, 4.158, 3.921], [0.0, 4.158, 3.921], [-11.762, 4.158, 3.921], [-7.841, 4.158, 3.921], [0.071, 0.153, 5.747], [-11.873, 0.059, 5.842], [-7.908, 0.069, 5.803], [-3.933, -0.065, 5.941], [-1.999, 1.385, 5.893], [-13.694, 1.606, 6.102], [-9.876, 1.421, 5.926], [-5.879, 1.355, 5.889], [-15.931, 4.195, 7.495], [-7.876, 4.146, 7.646], [-11.687, 4.29, 7.845], [-5.981, 2.777, 7.818], [-2.131, 2.634, 8.021], [-4.044, 4.138, 7.99], [-9.859, 2.814, 7.958], [-14.853, 0.112, 9.398], [-12.377, 1.522, 8.995], [-2.021, -0.136, 9.482], [-14.606, 2.835, 8.875], [-7.795, 5.424, 9.637], [-10.165, 5.44, 10.063], [-6.402, 1.797, 9.976], [-0.855, 2.699, 10.269], [-3.884, 1.722, 10.372], [-12.815, 4.262, 10.002], [-4.202, 4.476, 10.858], [-10.19, 2.453, 10.525], [-13.712, 1.711, 11.422], [-1.319, 0.56, 11.851], [-7.421, 3.835, 11.353], [-12.072, 3.177, 11.878], [-5.835, 5.349, 12.205], [-3.449, 0.563, 12.358], [-9.642, 4.079, 12.111], [-8.333, 1.222, 12.192], [-15.619, 2.111, 12.48], [-14.688, 4.64, 12.118], [-2.215, 3.484, 12.521], [-11.579, 0.325, 12.344], [-5.298, 2.516, 12.587], [-13.801, 1.89, 14.218], [-6.738, 1.116, 14.265], [-9.748, 0.147, 14.194], [-7.601, 4.07, 14.168], [-1.293, 0.685, 14.501], [-12.945, 4.524, 14.193], [-16.072, 3.548, 14.394], [-10.686, 3.006, 14.25], [-3.535, 2.262, 14.446], [-4.467, 5.148, 14.498], [-8.444, 1.298, 16.185], [-5.381, 2.365, 16.249], [-11.558, 0.184, 16.149], [-14.683, 4.624, 16.209], [-2.165, 3.45, 16.365], [-9.239, 4.113, 16.198], [-6.296, 5.156, 16.29], [-12.424, 2.99, 16.188], [-15.546, 1.891, 16.282], [-3.076, 0.698, 16.395], [-9.734, 0.223, 18.141], [-6.708, 1.274, 18.263], [-13.022, 4.62, 18.125], [-0.321, 3.525, 18.25], [-3.687, 2.324, 18.272], [-10.652, 3.002, 18.128], [-7.538, 4.045, 18.264], [-13.817, 1.87, 18.152], [-1.263, 0.709, 18.295], [-4.478, 5.13, 18.289], [-8.427, 1.242, 20.269], [-5.318, 2.318, 20.357], [-11.576, 0.197, 19.947], [-14.679, 4.6, 20.29], [-2.187, 3.406, 20.147], [-9.301, 4.196, 20.116], [-6.205, 5.213, 20.265], [-12.487, 3.076, 20.044], [-15.51, 1.896, 20.192], [-3.112, 0.715, 20.218]]}}], "notes_on_the_results": {"notes": ["in all of its cells the two crystals have mixed, so the interface isn't abrupt: the barrier there is that of the mixed layer found, and not of the contact's own crystal and face, and the interface energy includes the heat of that reaction, as far as this thin cell and short search let it go", "the search could add or remove atoms at the chemical potentials given, as if from a reservoir, and the interface energy includes what that gained; had the two crystals been their only source, with pure elements left over, the same cells would give 0.15 J/m², or less if those elements reacted in turn"]}, "run_times": ["structure search with the learned potential PET-MAD, 8 runs (88 to 237 atoms): 397 to 1,298 s each on 16 vCPUs (AMD EPYC, Intel Xeon).", "r²SCAN relaxation in our DFT code, 4 runs (88 to 178 atoms): 100 to 448 s each on 16 vCPUs (AMD EPYC, Intel Xeon).", "r²SCAN single point in our DFT code (88 atoms): 193 s on 16 vCPUs (AMD EPYC).", "r²SCAN single point in our DFT code, 2 runs (89 to 129 atoms): 80 to 171 s each on 16 vCPUs (AMD EPYC).", "r²SCAN single point in our DFT code (178 atoms): 146 s on 60 vCPUs (AMD EPYC)."]}